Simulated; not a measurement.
{"formula": "ZrMo2Mn9", "space_group": "Cm", "property": "magnetic ground state among collinear orders", "method": {"name": "r²SCAN", "program": "dft", "known_error": "On metals of V to Ni other than oxides and halides in our tests, it told rightly whether a magnet has a net moment or is an antiferromagnet in 82 of 96, made strong magnets' net moments 14% too large on average, and gave moments to 13 of 22 that have no magnetic order. Its competing phases and elements may have used any of our builds. Put on one zero, their energies agreed within 0.13 meV per atom in nine of ten, but about one magnetic run in fifty ended in another state."}, "notes": ["The moments are spins alone, and a site's is that within a sphere whose radius is about 0.4 of its atom's shortest bond.", "A label such as Mo1 counts that element's sites, in the structure's order.", "The polarisation is averaged over about 0.1 eV.", "Moments that are too large can reverse the polarisation's sign, as they do in iron.", "In our tests r²SCAN made most magnetic metals' net moments too large, a few by over half. A weak moment can be several times too large, and even a large one may not be real.", "r²SCAN's large moments on Mn made several metals' volumes over 5% too large in our tests."], "caution": "Some of these results are doubtful; see the notes after them.", "structure": {"cell": {"a": 8.4, "b": 5.039, "c": 8.545, "beta": 109.9}, "sites": [["Zr", "2a", 0, 0, 0], ["Mo", "2a", 0.1254, 0, 0.4394], ["Mo", "2a", 0.8316, 0, 0.561], ["Mn", "2a", 0.3372, 0, 0.004], ["Mn", "2a", 0.3751, 0, 0.7351], ["Mn", "2a", 0.4782, 0, 0.5011], ["Mn", "2a", 0.5679, 0, 0.2656], ["Mn", "2a", 0.6617, 0, 0.9984], ["Mn", "4b", 0.1314, 0.2462, 0.7399], ["Mn", "4b", 0.3107, 0.2521, 0.2624]], "relaxed_in": "r²SCAN", "starting_structure": "a calculated one from the Alexandria database"}, "values": {"magnetic_order": "ferrimagnetic", "kind_of_order_is_decided_in_this_method": false, "net_moment_μB_per_formula_unit": 4.2, "magnetisation_T": 0.29, "site_moments_μB": {"Zr": -0.12, "Mo1": 0.08, "Mo2": -0.12, "Mn3": -1.88, "Mn1": 3.12, "Mn5": -3.24, "Mn6": 2.9, "Mn7": 2.93, "Mn2": -2.74, "Mn4": -2.62}, "spin_polarisation_at_fermi_level_percent": 6, "list_of_orders": [{"order": "spins opposed in 2/3 of the Mn–Mn pairs at 2.38 Å, 2/3 at 2.41 Å, 2/3 at 2.51 Å and 2/3 at 4.05 Å", "energy_meV_per_magnetic_atom": -22}, {"order": "spins opposed in 2/3 of the Mn–Mn pairs at 2.38 Å, 2/3 at 2.41 Å, 2/3 at 2.51 Å and 1/3 at 4.05 Å", "energy_meV_per_magnetic_atom": -14.8}, {"order": "spins opposed in 5/6 of the Mn–Mn pairs at 2.38 Å, 1/3 at 2.41 Å, 2/3 at 2.51 Å and 1/3 at 4.05 Å (0.4 μB on only half of the Mo)", "energy_meV_per_magnetic_atom": -12.1}, {"order": "spins opposed in all of the Mn–Mn pairs at 2.38 Å, none at 2.41 Å, 2/3 at 2.51 Å and none at 4.05 Å (0.3 μB on Mo)", "energy_meV_per_magnetic_atom": 0}, {"order": "the ground state's order (spins opposed in 2/3 of the Mn–Mn pairs at 2.38 Å, 2/3 at 2.41 Å, 5/9 at 2.51 Å and 2/3 at 4.05 Å)", "energy_meV_per_magnetic_atom": 4.8}]}, "ground_state": {"method": "r²SCAN", "program": "dft", "energy_above_hull_meV_per_atom": 157}, "notes_on_the_results": {"notes": ["By their coarse meshes of k-points, the list's energies can be several meV off.", "The crystal's relaxation began in space group R-3m with 12 atoms in the primitive cell, and didn't keep that symmetry.", "The magnetic order is undecided, since the lowest states are too close to rank with confidence. One of them has a net moment of 2.8 μB per formula unit, and the values are for another. Spins are opposed in all of the Mn3–Mn6 pairs at 2.38 Å and in all of the Mn4–Mn7 pairs at 2.40 Å.", "This is the lowest state found from 57 collinear starts. The list's distances and energies, per Mn, are from rougher runs with fewer k-points, on the structure relaxed from parallel spins. With the two compared states relaxed and with the full k-points, this state lies 45 meV per Mn below the state that parallel spins led to. The order that is lowest in the list ends 3.9 meV per Mn above this one. Some spins of a parallel start turned over by themselves, so there is no relaxed parallel state to compare with. The list leaves out further states, from +2.5 up.", "By our own fit to the orders' energies, the couplings compete. So a non-collinear order, which this search leaves out, may be lower.", "This order ends lower than in the list, after a relaxation that strains the crystal by up to 2.2% and shifts atoms by up to 0.19 Å."]}}